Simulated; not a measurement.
{"formula": "C12H17Cl2NO4", "space_group": "P-1", "property": "refractive index and optical absorption", "method": {"name": "r²SCAN+rVV10 by independent particles, moved to HSE06's gap, without excitons, local fields, phonons or spin–orbit coupling", "program": "dft", "known_error": "In our tests on three crystals of molecules or rare-gas atoms the refractive index was 6 to 9% too high, partly because their relaxed cells are denser than the measured ones."}, "notes": ["Local fields, which are strong in a molecule or a molecular ion, would lower the index most along its bonds, and can halve the birefringence, though they hardly changed a carbonate's.", "The onsets rest on HSE06's gap, which is too narrow in such crystals, and leave out excitons, which lower a real edge and so take back much of that error, or reverse it. In our two tests, that gap lay 0.3 and 0.4 eV above the measured edge of absorption.", "Coordinates of k are in the reciprocal axes of the conventional cell."], "caution": "Some of these results are doubtful; see the notes after them.", "structure": {"cell": {"a": 7.501, "b": 9.387, "c": 10.991, "alpha": 101.77, "beta": 107.04, "gamma": 105.47}, "sites": [["C", "2i", 0.0055, 0.4173, 0.2965], ["C", "2i", 0.0342, 0.8038, 0.6127], ["C", "2i", 0.0517, 0.7787, 0.0865], ["C", "2i", 0.0933, 0.7373, 0.7141], ["C", "2i", 0.143, 0.297, 0.5121], ["C", "2i", 0.1462, 0.2249, 0.9035], ["C", "2i", 0.1839, 0.5183, 0.4278], ["C", "2i", 0.24, 0.9179, 0.3309], ["C", "2i", 0.242, 0.4486, 0.5309], ["C", "2i", 0.3211, 0.0731, 0.3108], ["C", "2i", 0.3484, 0.6137, 0.1027], ["C", "2i", 0.385, 0.7664, 0.2013], ["H", "2i", 0.0342, 0.6756, 0.0107], ["H", "2i", 0.1226, 0.8794, 0.0605], ["H", "2i", 0.1018, 0.9047, 0.3482], ["H", "2i", 0.1298, 0.6821, 0.2374], ["H", "2i", 0.12, 0.1172, 0.5701], ["H", "2i", 0.1379, 0.1173, 0.8376], ["H", "2i", 0.2038, 0.3206, 0.8673], ["H", "2i", 0.2108, 0.0954, 0.2341], ["H", "2i", 0.253, 0.2441, 0.0026], ["H", "2i", 0.2579, 0.5175, 0.1245], ["H", "2i", 0.2771, 0.6077, -0.0008], ["H", "2i", 0.3437, 0.9037, 0.4164], ["H", "2i", 0.3665, 0.1645, 0.4043], ["H", "2i", 0.4552, 0.8656, 0.1733], ["H", "2i", 0.4539, 0.0861, 0.2861], ["H", "2i", 0.4798, 0.776, 0.301], ["H", "2i", 0.4911, 0.5989, 0.115], ["O", "2i", 0.0355, 0.5177, 0.7904], ["O", "2i", 0.1125, 0.9404, 0.6158], ["O", "2i", 0.1988, 0.2293, 0.6026], ["O", "2i", 0.2686, 0.6528, 0.437], ["N", "2i", 0.1963, 0.7807, 0.2146], ["Cl", "2i", 0.2956, 0.8525, 0.8589], ["Cl", "2i", 0.4442, 0.558, 0.6746]], "relaxed_in": "r²SCAN+rVV10", "starting_structure": "a measured one from the Crystallography Open Database"}, "values": {"refractive_index_at_long_wavelengths": 1.75, "electronic_permittivity": 3.07, "refractive_index_at_589_nm": 1.87, "refractive_index_at_589_nm_by_polarisation": {"at 28° from a": 1.57, "at 55° from c": 1.81, "at 24° from b": 2.17}, "birefringence_at_long_wavelengths": 0.415, "birefringence_at_589_nm": 0.596, "abbe_number": null, "onset_of_direct_absorption_at_1_per_μm_eV": 2.31, "onset_above_band_gap_eV": 0.17, "onset_of_direct_absorption_at_10_per_μm_eV": 3.2, "direct_absorption_at_589_nm_per_μm": 0, "efficiency_of_an_ideal_solar_cell_0.5_μm_thick_by_direct_absorption_percent": 11.0}, "ground_state": {"method": "r²SCAN+rVV10", "program": "dft", "energy_above_hull_meV_per_atom": 237, "magnetic_order": "none"}, "notes_on_the_results": {"notes": ["Every transition is moved up by 0.77 eV, which makes the least direct gap 2.17 eV, as in HSE06. The band gap in HSE06 is 2.14 eV, and without phonons nothing is absorbed between the two.", "The transition across r²SCAN+rVV10's least direct gap, at a point near k = (0.26, −0.49, 0.21), is forbidden or nearly so: its Kane energy 2|p|²/m is under 0.01 eV. The first transition at that point whose mean Kane energy is 1 eV or more lies 1.10 eV higher.", "Some polarisation reaches 1 per μm at 2.29 eV, but from 4.21 to 5.05 eV none does, and only at 5.29 eV do they all. The first polarisation lies at 40° from c and the last at 19° from a, 83° apart. In between, the strongest absorption falls back to 0.00 per μm, at 2.89 eV.", "Up to 9 eV, the mean ε₂, smoothed by 0.1 eV, has peaks of 0.51 at 2.5 eV, 2.5 at 3.4 eV, 2.4 at 3.8 eV and 2.6 at 5.9 eV.", "The mean index rises by 0.0225 from 656 to 486 nm, for an Abbe number of 38.6, which doesn't count, since the crystal absorbs at or near those wavelengths.", "Sunlight (AM1.5G) offers 11.7 mA/cm² above the band gap of 2.14 eV, of which a film 500 nm thick on a mirror, with no reflection at its front, absorbs 6.6. With only the radiative loss of a perfect absorber with that gap, a film's efficiency would be 11.0%.", "A weaker band lies below the main absorption, and the onset at 1 per μm may be either's.", "The remaining notes are on the crystal's structure and ground state.", "Its volume ends 5% smaller than in the measured structure from which it began. The calculation leaves out thermal and zero-point expansion.", "In our tests on crystals of molecules, so narrow a gap in r²SCAN+rVV10 was typically 25 to 40% narrower than HSE06's, which may itself be too narrow."]}, "run_times": {"this_property": ["HSE06 single point with band energies (72 atoms, 18 k-points, bands at 7 k-points): 60 s on 32 vCPUs (Intel Xeon).", "r²SCAN+rVV10 single point with independent-particle optics (72 atoms, 36 k-points, 276 bands, k·p interpolation between the k-points): 99 s on 16 vCPUs (Intel Xeon).", "r²SCAN+rVV10 single point with independent-particle optics (72 atoms, 36 k-points, 1 k-point for the optics, 85 empty bands): 59 s on 16 vCPUs (Intel Xeon).", "Together these used 74 vCPU-minutes."]}}